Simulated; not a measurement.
{"formula": "Li2MgMnBr6", "space_group": "R3", "property": "Bader charges", "method": {"name": "r²SCAN+U (U = 1.7 eV on Mn), with Bader's analysis of the density", "program": "our DFT code", "known_error": "In our tests on over 100 crystals, our DFT code's and VASP's mean charges of an element differed by 0.01 e in the median, and by about 0.3 e at most, in perchlorates, where our DFT code's match a calculation with all the electrons."}, "notes": ["A Bader charge is not an oxidation state: in a salt it's usually smaller, and in an alloy it also counts how the atoms share the space.", "Our own script averages the atoms' charges, and gives any maximum of the density on a bond between two like atoms of a non-metal or metalloid to those atoms.", "The remaining notes are on the crystal's structure and ground state.", "In our tests on five chlorides and bromides, the gap in r²SCAN with a U was up to 1.5 eV too narrow.", "r²SCAN+U can choose the wrong magnetic order, or give one to a crystal that really has none."], "structure": {"cell": {"a": 6.751, "c": 18.547}, "sites": [["Li", "3a", 0, 0, 0], ["Li", "3a", 0, 0, 0.4983], ["Mg", "3a", 0, 0, 0.6887], ["Mn", "3a", 0, 0, 0.1894], ["Br", "9b", 0.0209, 0.3491, 0.2637], ["Br", "9b", 0.0199, 0.6742, 0.7632]], "relaxed_in": "r²SCAN+U (U = 1.7 eV on Mn)", "starting_structure": "a calculated one from the Alexandria database"}, "values": {"mean_charges_e": {"Li": 0.91, "Mg": 1.72, "Mn": 1.38, "Br": -0.82}, "mean_basin_volumes_Å3": {"Li": 3.9, "Mg": 6.1, "Mn": 12.5, "Br": 36.3}}, "ground_state": {"method": "r²SCAN+U", "program": "our DFT code", "energy_above_hull_meV_per_atom": 37, "magnetic_order": "antiferromagnetic"}, "run_times": {"this_property": ["Our DFT code, r²SCAN+U single point with Bader charges (20 atoms, 98 k-points, spin-polarised): 36 s on 16 vCPUs (Intel Xeon)."]}}